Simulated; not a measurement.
{"formula": "CaWO4", "space_group": "I4_1/a", "property": "relaxed structure and ground state", "method": {"name": "BLYP", "program": "dft", "in_general": "The crystal is relaxed with density functional theory in a plane-wave PAW code, using BLYP, a GGA functional, with spin. DFT starts from a learned potential's guess (PET-MAD or PET-OMat) where that lies near the starting structure, and from the starting structure too where the guess goes far. A few collinear magnetic orders are tried wherever a moment survives, and the relaxation keeps the starting symmetry unless such an order lowers it. All this is at 0 K, for perfectly ordered crystals, without zero-point energy, spin–orbit coupling, a Hubbard U or long-range dispersion forces."}, "structure": {"origin_choice": 2, "cell": {"a": 5.361, "c": 11.68}, "sites": [["Ca", "4a", 0, 0.25, 0.125], ["W", "4b", 0, 0.25, 0.625], ["O", "16f", 0.1459, 0.0071, 0.7093]], "relaxed_in": "BLYP", "starting_structure": "a measured one from the Crystallography Open Database", "before_relaxation": {"space_group": "I4_1/a", "origin_choice": 2, "cell": {"a": 5.243, "c": 11.374}, "sites": [["Ca", "4a", 0, 0.25, 0.125], ["W", "4b", 0, 0.25, 0.625], ["O", "16f", 0.1488, 0.0038, 0.7159]]}}, "values": {"volume_Å3_per_atom": 13.99, "density_g_per_cm3": 5.7, "formation_energy_eV_per_atom": -2.841, "band_gap_eV": 4.05, "least_direct_gap_eV": 4.05, "magnetic_order": "none"}, "measured": ["Measured at an unlisted temperature: a = 5.243 Å and c = 11.374 Å (Hazen et al., Journal of Physics and Chemistry of Solids, 1985; COD 9009627). The relaxed volume is 7.4% larger. In the measured cell, the relaxed fractional coordinates put every atom within 0.08 Å of its measured place."], "notes_on_the_results": {"notes": ["Relaxed CaWO₄: space group I4_1/a, 12 atoms in the primitive cell, 13.99 Å³ per atom, 5.70 g/cm³", "Neighbours: Ca has 8 O (4 at 2.50 and 4 at 2.54 Å) [CaO₈ triangular dodecahedron]. W has 4 O at 1.81 Å [WO₄ tetrahedron, angles 107 to 114°]. O has 1 W at 1.81 Å and 2 Ca at 2.50 and 2.54 Å. The shortest Ca–W distance is 3.79 Å, Ca–Ca 3.96 Å and W–W 3.96 Å.", "Formation energy: −2.841 eV per atom, from fcc Ca (space group Fm-3m), bcc W (space group Im-3m) and O₂ molecules.", "Magnetism: no moments survive from a start with parallel spins.", "Band gap (BLYP): 4.05 eV, direct, at Γ."]}, "run_times": {"this_calculation": ["BLYP single point, 2 runs (12 atoms): 7 s (75 k-points, spin-polarised) and 11 s (245 k-points) on 4 vCPUs (Intel Xeon).", "BLYP relaxation (12 atoms, 75 k-points, 9 steps): 25 s on 4 vCPUs (Intel Xeon).", "BLYP single point with band energies, 2 runs (12 atoms, 75 k-points): 7 s (bands at 80 k-points) and 7 s (bands at 3 k-points) on 4 vCPUs (Intel Xeon).", "Together these used 3.8 vCPU-minutes."]}}